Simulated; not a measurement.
{"material": "amorphous SiO₂/largely crystalline HfO₂ with an oxide layer of Be, at 10.9×10¹⁴ cations/cm²", "family": "thinner and thicker dipole layers between amorphous silica and largely crystalline hafnia", "design": {"dopant": "Be", "codopant": null, "share": 50, "cations": 12}, "added_cations_1e14_per_cm2": {"Be": 10.88}, "method": "Learned potentials made this structure. NEP89 quenched the two films, and PET-MAD relaxed them, and then, with every mass set to 25 u, melted the middle of the stack at 5000 K, held it at 3200 K for 4.5 ps, cooled it to 1400 K in 9 ps and then to 100 K, and relaxed it. r²SCAN at 500 eV (PAW, Γ point, dipole correction) then relaxed it for up to 12 steps, towards 0.12 eV/Å. Atoms tagged 0 stayed where the potentials put them, and those tagged 2 moved as one body. The undoped stacks' and crystalline oxides' values were calculated beforehand in the DFT code, with the same PAW files. A threshold shift is the vacuum step of a blank, which is the same stack with a layer of HfO₂, less this stack's. The blank's layer has as many cations as this one. What HSE06 adds to the blank is taken from a blank with eight. No cell was tested for whether bonds still join the silica to the hafnia.", "check_against_measurements": "At this dose the method failed its check. With La, Al and Y, mean shifts from the blank were 0.37 V off, where predicting no shift gives 0.29, though the three came out in the measured order. From the stack with no layer, which wasn't the check's zero, they were 0.20 V off. The measured values were interpolated or scaled from other doses, and the other elements and quantities are unchecked at this one. No measured shift was compared for Be.", "limits": "There is no silicon channel, gate metal or fixed charge, and the layer was put at the interface by hand. The potentials have no explicit long-range electrostatics. PET-MAD's energies favour large dipoles more than r²SCAN's do, so it probably exaggerates differences between layers. The slab's free faces can set its gap. The melt's height is fixed by an assumed volume for each oxide, which the added thickness mostly repeats.", "note": "This is one small glass. Its step scatters from glass to glass by 0.6 to 1.2 V, depending on the layer, so only the mean of many is a prediction. A state's shares are as the DFT code divides it among the atoms, and another division would give other shares.", "zero_of_the_shifts": "The blank only adds HfO₂ to HfO₂, which should shift nothing, yet its vacuum step lies 0.41 ± 0.05 V from that of the stack with no layer, for an unknown cause. So the zero of these shifts is unsure by about that much, and those from the blank were mostly more negative than the measured ones. This layer's mean shift is negative from the blank and positive from the stack with no layer, so the calculation doesn't show which way it moves a threshold.", "threshold_shift_of_all_cells_V": {"mean": -0.054, "standard_error": 0.084, "cells": 128, "mean_from_the_stack_with_no_layer": 0.356}, "r2SCAN": {"vacuum_step_hafnia_less_silica_eV": 0.548, "slab_gap_eV": 2.6, "highest_filled_state_shares": {"O": 0.94, "Si": 0.03, "Hf": 0.01, "Be": 0.02}, "lowest_empty_state_shares": {"O": 0.57, "Si": 0.43, "Hf": 0.0, "Be": 0.0}, "threshold_shift_V": -1.66, "largest_force_left_eV_per_angstrom": 0.118, "dopants": {"Be": {"effective_coordination_number": 3.07, "oxygen_bond_angstrom": 1.555, "share_of_its_oxygens_on_Si": 0.43, "share_of_its_oxygens_on_Hf": 0.7}}, "Si_O_Si_bridges": 41, "oxygens_on_one_Si": 13, "O_O_bonds": 0}, "structure_from_the_learned_potentials": {"cell_angstrom": [10.5, 10.5, 28.0], "elements": "O O O Si O Si Si Si O O O O O O Si O Si Si O O O O O O Si O Si O O Si Si Si O Si O O O Si Si O O O O O O O O Si O O O Si O Si O O O O O O Si O Si O Si O Si O Si O Si O O O O O O O Hf O O O O O O Hf Hf Hf O Hf O Hf O O Hf O O O O O O O O O O Hf O O Hf O O O O Hf O Hf Hf O O O O Hf O Hf O O Hf O O O Hf Hf O O Hf Hf Hf Hf O Hf Hf O O Hf Be Be O O O O O Be O Be O Be Be Be Be O Be Be Be Be O O O O", "tags": "101000111111111001111000110001010101111100111011101011100000001001110000112112112122122211111222121211211222112211112222212112211111212222212221111111111111111111111111", "positions_angstrom": [[5.229, 7.917, 11.408], [4.009, 0.845, 5.667], [1.086, 1.892, 12.026], [4.506, 9.771, 5.782], [3.148, 3.468, 6.134], [2.521, 4.906, 6.73], [3.364, 5.014, 9.695], [8.853, 3.0, 9.204], [5.093, 10.334, 12.517], [10.011, 5.919, 11.084], [9.695, 0.22, 11.419], [0.968, 9.073, 14.418], [2.086, 5.84, 10.277], [8.219, 5.781, 13.118], [5.828, 0.95, 13.501], [4.399, 2.02, 8.027], [7.486, 9.611, 5.973], [4.035, 2.056, 9.656], [3.391, 1.732, 12.817], [2.956, 0.968, 10.234], [7.297, 9.772, 11.676], [7.993, 0.663, 5.832], [10.472, 0.589, 6.216], [8.596, 8.468, 5.559], [5.759, 9.544, 11.31], [9.122, 8.068, 12.171], [9.773, 7.464, 6.115], [3.448, 8.718, 5.07], [9.188, 4.302, 8.244], [2.419, 1.027, 11.8], [3.411, 1.947, 6.729], [8.65, 6.514, 11.798], [0.634, 7.739, 5.225], [10.068, 1.855, 11.613], [2.069, 1.305, 7.388], [1.957, 9.978, 12.04], [3.355, 8.389, 13.464], [8.811, 9.417, 11.391], [1.075, 6.018, 11.553], [7.571, 3.163, 10.108], [2.666, 6.396, 6.022], [0.243, 10.16, 8.612], [8.804, 8.8, 9.823], [3.282, 3.464, 10.028], [9.162, 2.497, 12.72], [9.349, 5.873, 6.042], [5.684, 9.8, 9.718], [1.774, 8.778, 13.087], [1.305, 7.491, 12.188], [8.902, 1.745, 8.11], [5.379, 1.861, 10.426], [9.834, 4.478, 6.756], [4.817, 5.556, 10.227], [2.795, 5.082, 13.563], [10.08, 2.604, 10.17], [1.863, 9.152, 6.911], [10.144, 7.732, 7.692], [6.03, 9.548, 5.2], [9.42, 3.087, 5.95], [0.948, 4.583, 6.904], [9.185, 1.55, 6.51], [3.348, 5.159, 8.088], [5.842, 6.77, 10.234], [7.209, 9.273, 7.536], [2.166, 7.961, 5.796], [3.88, 5.927, 12.73], [9.817, 8.908, 8.682], [7.373, 6.554, 10.697], [1.078, 0.036, 7.272], [4.611, 9.432, 7.379], [5.838, 8.989, 8.334], [5.655, 7.423, 8.722], [1.463, 4.882, 12.656], [5.523, 3.662, 16.725], [1.7, 4.328, 22.877], [6.211, 1.347, 16.879], [9.031, 5.745, 18.552], [4.139, 0.819, 22.927], [7.126, 9.712, 18.777], [0.378, 2.083, 17.282], [1.735, 2.581, 20.92], [4.682, 7.225, 15.383], [1.699, 0.828, 22.874], [6.952, 7.822, 22.878], [0.522, 0.675, 19.333], [5.577, 4.322, 21.404], [0.329, 4.325, 21.402], [8.245, 6.071, 22.502], [2.649, 1.776, 15.689], [6.443, 2.722, 18.459], [8.62, 0.339, 17.94], [2.25, 5.77, 18.766], [7.031, 0.255, 14.395], [4.142, 4.321, 22.928], [5.576, 0.82, 21.405], [9.39, 0.824, 22.93], [2.996, 0.73, 18.251], [1.737, 9.573, 20.92], [9.27, 10.369, 15.276], [9.393, 4.323, 22.927], [2.432, 5.905, 14.953], [0.433, 7.815, 19.262], [9.708, 2.576, 21.112], [3.554, 9.312, 16.121], [1.006, 5.858, 17.256], [8.243, 9.571, 22.503], [9.713, 9.576, 21.114], [4.46, 2.571, 21.114], [4.208, 0.634, 16.557], [4.854, 1.437, 14.698], [6.987, 6.073, 20.918], [9.711, 6.073, 21.108], [5.765, 7.796, 19.258], [4.484, 5.193, 15.796], [8.291, 8.051, 18.771], [9.904, 4.286, 17.35], [8.242, 2.573, 22.504], [4.462, 9.57, 21.112], [6.988, 9.567, 20.921], [6.952, 4.325, 22.874], [1.701, 7.822, 22.871], [8.029, 1.27, 16.131], [1.738, 6.07, 20.915], [7.628, 6.288, 15.012], [3.008, 7.966, 18.603], [4.462, 6.071, 21.111], [0.326, 0.826, 21.404], [5.814, 9.513, 17.302], [5.958, 0.904, 19.342], [6.021, 4.489, 19.277], [1.68, 9.436, 18.72], [1.808, 2.408, 18.851], [9.393, 7.821, 22.924], [6.145, 4.926, 14.686], [0.329, 7.822, 21.399], [5.58, 7.82, 21.404], [2.993, 6.07, 22.5], [2.992, 2.572, 22.503], [4.142, 7.82, 22.928], [7.104, 6.231, 18.799], [2.993, 9.569, 22.502], [6.985, 2.571, 20.921], [6.949, 0.822, 22.874], [4.693, 7.848, 17.385], [1.342, 5.324, 15.847], [3.468, 2.232, 14.275], [8.231, 3.0, 17.623], [3.862, 5.919, 17.549], [3.564, 3.862, 14.329], [7.753, 8.168, 14.723], [6.418, 6.454, 16.954], [1.313, 2.487, 16.016], [9.048, 5.409, 15.957], [7.88, 2.672, 13.402], [7.708, 2.861, 14.936], [8.07, 9.589, 14.617], [9.586, 7.224, 18.744], [10.241, 0.59, 17.903], [6.492, 3.646, 15.472], [0.798, 3.9, 15.759], [3.724, 8.313, 14.949], [6.559, 2.488, 11.025], [0.165, 9.692, 15.578], [4.15, 7.368, 12.598], [0.557, 4.148, 19.207], [3.042, 3.888, 18.7], [0.554, 9.85, 17.116], [6.576, 2.155, 12.639]]}, "structure_after_r2SCAN": {"cell_angstrom": [10.5, 10.5, 28.0], "elements": "O O O Si O Si Si Si O O O O O O Si O Si Si O O O O O O Si O Si O O Si Si Si O Si O O O Si Si O O O O O O O O Si O O O Si O Si O O O O O O Si O Si O Si O Si O Si O Si O O O O O O O Hf O O O O O O Hf Hf Hf O Hf O Hf O O Hf O O O O O O O O O O Hf O O Hf O O O O Hf O Hf Hf O O O O Hf O Hf O O Hf O O O Hf Hf O O Hf Hf Hf Hf O Hf Hf O O Hf Be Be O O O O O Be O Be O Be Be Be Be O Be Be Be Be O O O O", "tags": "101000111111111001111000110001010101111100111011101011100000001001110000112112112122122211111222121211211222112211112222212112211111212222212221111111111111111111111111", "positions_angstrom": [[5.321, 7.832, 11.395], [4.009, 0.845, 5.667], [1.185, 1.773, 11.941], [4.506, 9.771, 5.782], [3.148, 3.468, 6.134], [2.521, 4.906, 6.73], [3.432, 4.978, 9.692], [8.907, 2.992, 9.209], [5.213, 10.263, 12.541], [10.118, 5.834, 11.08], [9.733, 0.187, 11.361], [1.172, 8.97, 14.449], [2.182, 5.824, 10.288], [8.291, 5.75, 13.073], [6.049, 0.827, 13.514], [4.399, 2.02, 8.027], [7.486, 9.611, 5.973], [4.095, 2.035, 9.67], [3.448, 1.589, 12.863], [3.074, 0.894, 10.241], [7.361, 9.67, 11.664], [7.993, 0.663, 5.832], [10.472, 0.589, 6.216], [8.596, 8.468, 5.559], [5.823, 9.464, 11.314], [9.249, 8.012, 12.091], [9.773, 7.464, 6.115], [3.448, 8.718, 5.07], [9.188, 4.302, 8.244], [2.518, 0.904, 11.805], [3.411, 1.947, 6.729], [8.748, 6.457, 11.755], [0.634, 7.739, 5.225], [10.168, 1.809, 11.544], [2.069, 1.305, 7.388], [2.082, 9.844, 12.023], [3.522, 8.261, 13.455], [8.874, 9.37, 11.36], [1.177, 5.93, 11.577], [7.659, 3.156, 10.152], [2.666, 6.396, 6.022], [0.243, 10.16, 8.612], [8.785, 8.791, 9.782], [3.312, 3.428, 10.024], [9.3, 2.506, 12.642], [9.349, 5.873, 6.042], [5.698, 9.778, 9.733], [1.94, 8.662, 13.109], [1.408, 7.377, 12.251], [8.902, 1.745, 8.11], [5.458, 1.889, 10.411], [9.834, 4.478, 6.756], [4.924, 5.48, 10.153], [2.953, 4.955, 13.521], [10.181, 2.567, 10.102], [1.863, 9.152, 6.911], [10.144, 7.732, 7.692], [6.03, 9.548, 5.2], [9.42, 3.087, 5.95], [0.948, 4.583, 6.904], [9.185, 1.55, 6.51], [3.348, 5.159, 8.088], [5.924, 6.715, 10.199], [7.209, 9.273, 7.536], [2.166, 7.961, 5.796], [4.021, 5.789, 12.652], [9.854, 8.889, 8.7], [7.468, 6.506, 10.637], [1.078, 0.036, 7.272], [4.611, 9.432, 7.379], [5.838, 8.989, 8.334], [5.655, 7.423, 8.722], [1.6, 4.761, 12.631], [5.735, 3.547, 16.704], [2.021, 4.224, 22.852], [6.486, 1.243, 16.852], [9.326, 5.654, 18.516], [4.46, 0.715, 22.902], [7.403, 9.606, 18.756], [0.599, 1.982, 17.259], [2.056, 2.477, 20.896], [4.94, 7.1, 15.324], [2.02, 0.724, 22.849], [7.273, 7.718, 22.853], [0.816, 0.586, 19.309], [5.898, 4.218, 21.379], [0.649, 4.22, 21.377], [8.566, 5.967, 22.477], [2.89, 1.676, 15.723], [6.696, 2.622, 18.443], [8.889, 0.259, 17.94], [2.498, 5.709, 18.727], [7.271, 0.136, 14.357], [4.463, 4.217, 22.903], [5.897, 0.716, 21.38], [9.71, 0.72, 22.905], [3.287, 0.621, 18.251], [2.058, 9.468, 20.895], [9.526, 10.312, 15.264], [9.713, 4.219, 22.902], [2.632, 5.82, 14.888], [0.741, 7.693, 19.229], [10.029, 2.472, 21.087], [3.817, 9.199, 16.09], [1.254, 5.794, 17.214], [8.564, 9.467, 22.478], [10.034, 9.472, 21.089], [4.781, 2.467, 21.089], [4.486, 0.506, 16.568], [5.066, 1.328, 14.688], [7.308, 5.969, 20.894], [10.032, 5.969, 21.084], [6.064, 7.692, 19.223], [4.685, 5.063, 15.744], [8.591, 7.96, 18.73], [10.159, 4.192, 17.323], [8.563, 2.469, 22.48], [4.782, 9.466, 21.087], [7.309, 9.463, 20.896], [7.272, 4.221, 22.85], [2.022, 7.718, 22.846], [8.304, 1.205, 16.138], [2.058, 5.966, 20.89], [7.837, 6.205, 15.036], [3.302, 7.873, 18.584], [4.783, 5.966, 21.087], [0.646, 0.722, 21.379], [6.056, 9.422, 17.291], [6.245, 0.798, 19.314], [6.331, 4.394, 19.248], [1.972, 9.347, 18.702], [2.085, 2.331, 18.823], [9.714, 7.717, 22.899], [6.361, 4.815, 14.673], [0.649, 7.718, 21.374], [5.901, 7.716, 21.38], [3.313, 5.966, 22.475], [3.312, 2.468, 22.478], [4.462, 7.716, 22.903], [7.402, 6.135, 18.785], [3.314, 9.465, 22.477], [7.306, 2.467, 20.897], [7.269, 0.717, 22.85], [4.975, 7.728, 17.358], [1.564, 5.253, 15.813], [3.654, 2.102, 14.299], [8.478, 2.913, 17.582], [4.088, 5.825, 17.483], [3.741, 3.743, 14.284], [8.07, 8.081, 14.78], [6.689, 6.362, 16.94], [1.555, 2.38, 16.019], [9.282, 5.28, 15.898], [8.037, 2.605, 13.38], [7.911, 2.764, 14.909], [8.331, 9.509, 14.64], [9.882, 7.134, 18.704], [10.514, 0.499, 17.897], [6.705, 3.54, 15.465], [1.085, 3.807, 15.754], [3.966, 8.195, 14.931], [6.648, 2.455, 11.053], [0.397, 9.614, 15.602], [4.293, 7.233, 12.594], [0.831, 4.047, 19.166], [3.307, 3.812, 18.685], [0.812, 9.762, 17.117], [6.735, 2.047, 12.629]]}, "run_times": ["melt and quench of 2 cells with the learned potential PET-MAD, 64 runs (168 atoms): 2,757 to 4,748 s each on 4 vCPUs (AMD EPYC, Intel Xeon).", "r²SCAN relaxation, 128 runs (168 atoms): 110 to 756 s each on 16 vCPUs (AMD EPYC, Intel Xeon).", "HSE06 single point, 4 runs (168 atoms): 396 to 638 s each on 16 vCPUs (AMD EPYC, Intel Xeon)."]}